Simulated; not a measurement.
{"material": "amorphous As₃₂Ge₃₁Te₃₇", "nominal_atomic_percent": {"As": 32.0, "Ge": 31.0, "Te": 37.0}, "how_its_cells_were_made": "A learned potential (a NEP) cooled 6 melts of about 100 atoms (starting temperature 1200 K) at 0.7 K/ps, under 0.3 GPa, and another, PET-MAD, annealed them. VASP, in r²SCAN+rVV10 without spin, then relaxed each glass's atoms and volume at 0 K. The melts were cooled under a load, which was chosen to bring six trial glasses near their measured densities. So fast a quench leaves more disorder than a real glass has, and the composition may really crystallise or unmix.", "cell": "Number 4 of 6. One cell's values scatter about the glass's.", "atoms_in_the_cell": {"As": 32, "Ge": 31, "Te": 37}, "structure": {"method": "A learned potential's quench, last relaxed in r²SCAN+rVV10 by our DFT code.", "cubic_cell_side_angstrom": 14.419, "positions_angstrom": {"As": [[4.24, 9.49, 4.49], [4.99, 4.91, 13.14], [5.85, 7.9, 5.43], [11.75, 4.06, 3.58], [2.09, 5.63, 0.76], [3.54, 7.76, 2.96], [4.76, 13.07, 14.01], [4.43, 5.97, 6.13], [5.04, 4.37, 2.8], [3.64, 5.58, 11.2], [10.76, 12.15, 7.6], [9.02, 10.38, 7.88], [6.92, 11.26, 6.98], [4.05, 11.23, 1.01], [0.54, 5.76, 13.25], [3.14, 5.56, 4.06], [6.68, 14.1, 0.84], [6.95, 12.56, 10.77], [7.24, 5.87, 12.73], [13.53, 12.83, 12.86], [3.9, 6.9, 14.11], [5.45, 6.99, 1.57], [10.79, 12.71, 10.1], [1.27, 12.45, 11.63], [3.61, 11.93, 9.17], [12.38, 11.24, 11.32], [13.92, 4.47, 2.56], [14.29, 11.54, 9.76], [8.51, 6.38, 3.11], [5.86, 12.87, 8.56], [4.1, 13.24, 4.6], [1.39, 7.88, 1.75]], "Ge": [[0.08, 11.17, 0.13], [14.18, 6.79, 3.36], [4.12, 9.56, 9.19], [14.07, 1.79, 7.82], [7.07, 7.89, 11.28], [12.4, 8.54, 3.47], [10.39, 2.24, 13.51], [8.89, 11.15, 10.2], [6.41, 11.33, 13.04], [1.15, 0.29, 10.61], [0.35, 9.21, 10.33], [11.82, 1.56, 3.38], [1.69, 4.17, 11.73], [2.02, 9.38, 5.81], [2.53, 3.51, 7.83], [13.26, 4.66, 0.22], [10.12, 7.94, 4.24], [11.4, 1.06, 5.81], [10.06, 1.8, 9.16], [7.83, 4.0, 11.13], [2.77, 12.4, 2.7], [11.41, 11.91, 3.68], [14.2, 0.78, 3.84], [3.62, 1.22, 4.42], [6.31, 10.82, 2.41], [5.88, 4.22, 5.1], [10.14, 4.96, 1.91], [8.32, 0.31, 10.76], [12.82, 7.68, 6.98], [4.6, 1.41, 10.48], [5.94, 9.07, 7.6]], "Te": [[13.49, 13.84, 6.06], [6.72, 1.9, 12.33], [10.47, 6.69, 6.51], [9.12, 10.36, 4.23], [7.35, 7.24, 8.79], [2.42, 0.79, 8.34], [12.04, 10.25, 1.49], [8.28, 11.97, 0.75], [4.17, 2.09, 2.01], [6.99, 8.73, 0.45], [5.42, 1.94, 6.21], [8.67, 3.06, 0.92], [1.02, 10.8, 3.72], [0.88, 9.11, 12.89], [0.48, 4.35, 9.44], [11.3, 6.33, 0.05], [4.69, 3.96, 9.49], [2.13, 7.96, 8.85], [9.3, 14.23, 6.89], [2.64, 1.73, 12.41], [9.19, 9.28, 12.01], [4.82, 9.22, 11.68], [10.32, 14.05, 2.28], [12.87, 2.1, 14.26], [2.26, 11.85, 6.93], [8.09, 3.55, 8.54], [6.44, 13.57, 3.43], [0.28, 6.13, 5.88], [12.89, 9.93, 5.73], [9.88, 14.19, 12.89], [0.94, 14.09, 1.73], [1.4, 2.52, 4.97], [11.69, 3.2, 7.27], [13.11, 0.85, 10.19], [8.44, 4.52, 5.0], [12.55, 8.01, 9.55], [10.45, 3.77, 11.39]]}}, "density": {"method": "The volume that VASP's r²SCAN+rVV10 gave after the learned potential's quench.", "known_error": "It was about 4% under the measured density in 32 chalcogenide glasses and films.", "g_per_cm3": 5.19}, "thermal_conductivity": {"method": "Calculated by the harmonic theory of Allen and Feldman, in r²SCAN+rVV10 without spin, by our plane-wave PAW DFT code. That relaxed the cell's atoms again at its volume, to 0.003 eV/Å, and found its force constants by perturbation theory, at 300 eV and Γ. They were interpolated to 4×4×4 wavevectors, with the long-ranged forces of the Born charges. A mode's diffusivity sums its couplings to the others by the heat flux, and we gave that sum's delta function a Gaussian's standard deviation of 0.38 meV, which is four spacings of the lower half of the modes. The modes have Bose–Einstein statistics, and the structure is frozen at every temperature. Anharmonicity, the long free paths of sound waves, any electrons' heat and a film's interfaces are left out.", "known_error": "It usually reads low, and it failed its check on changes. For about 35 chalcogenide glasses and films at room temperature, it gave a median of about 0.75 of the measured value, and 0.6 to 1.15 for eight in ten. Most bulk selenides read about 0.7, as did Ge₂Sb₂Te₅, the best-measured film, while one laboratory's films and two Te-rich glasses mostly read high. It followed the changes among bulk Ge–Ga–Se glasses, but among like tellurides it did worse than assuming none. Other temperatures are unchecked, and many such glasses soften or crystallise below 600 K.", "at_300_k_w_per_m_k": 0.154, "along_x_y_and_z_at_300_k_w_per_m_k": [0.162, 0.153, 0.146], "by_temperature_w_per_m_k": {"100 K": 0.14, "150 K": 0.148, "200 K": 0.151, "250 K": 0.153, "300 K": 0.154, "400 K": 0.154, "500 K": 0.155, "600 K": 0.155}}, "dielectric_response": {"method": "Perturbation theory in r²SCAN+rVV10 by our DFT code, on one shifted k-point, with the ions' part from the harmonic modes at Γ. One soft mode can dominate that part in a cell.", "known_error": "These weren't checked against measurements, and defect levels in a quenched cell's gap can inflate them. In 99 chalcogenide cells the electronic constant was a median 6% above that of a method in VASP, and the static one 9%. In this cell, the program warned that the k-points may be too few for this response.", "electronic_dielectric_constant": 16.7, "static_dielectric_constant": 27.4, "mean_born_charges_e": {"As": -0.05, "Ge": 1.97, "Te": -1.6}}, "run_times": ["r²SCAN+rVV10 relaxation, perturbation theory with a field and Allen–Feldman sums in our DFT code (100 atoms): 1,001 s on 16 vCPUs (AMD EPYC)."]}